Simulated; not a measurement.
{"formula": "BaSi7P10", "space_group": "P1", "property": "elastic stiffness", "method": {"name": "r²SCAN, from the stresses under strains of about 1% with the atoms relaxed, at 0 K", "program": "dft", "known_error": "In our tests of r²SCAN on semiconductors and insulators without moments, the bulk modulus was typically 6% from the measured one (167 crystals), and the shear modulus 4%, mostly too high (57)."}, "notes": ["The constants are the independent ones, in Voigt's notation, with x along a and y in the plane of a and b.", "The first three moduli are a polycrystal's, as Hill's means of Reuss's and Voigt's bounds, and they give the sound speeds and the Debye temperature. The hydrostatic bulk modulus is a single crystal's, in the limit of zero pressure. The minimum conductivity is Cahill's estimate of what vibrations alone would carry in the same solid fully disordered, at high temperature, and isn't the crystal's.", "An elastically stable crystal can still have unstable vibrations."], "values": {"bulk_modulus_GPa": 59.4, "shear_modulus_GPa": 41.3, "young_modulus_GPa": 101, "poisson_ratio": 0.22, "elastically_stable": true, "elastic_constants_GPa": {"C11": 140, "C12": 30.7, "C13": 20.7, "C22": 116, "C23": 31.2, "C33": 117, "C44": 45.3, "C55": 31.5, "C66": 46.4, "C14": -5.0, "C15": -7.7, "C16": -4.0, "C24": -4.3, "C25": 6.6, "C26": 12.1, "C34": 3.6, "C35": 11.4, "C36": -7.4, "C45": -6.3, "C46": 6.2, "C56": -7.4}, "density_g_per_cm3": 2.87, "hydrostatic_bulk_modulus_GPa": 59.0, "bulk_modulus_bounds_GPa": [59.0, 59.8], "shear_modulus_bounds_GPa": [38.6, 44.0], "universal_anisotropy_index": 0.72, "bulk_over_shear_modulus": 1.44, "young_moduli_along_x_y_z_GPa": [125, 96.1, 101], "linear_compressibilities_along_x_y_z_per_TPa": [4.78, 5.84, 6.35], "longitudinal_sound_speed_km_per_s": 6.31, "transverse_sound_speed_km_per_s": 3.79, "mean_sound_speed_km_per_s": 4.19, "debye_temperature_K": 455, "minimum_lattice_thermal_conductivity_W_per_m_K": 1.0}, "structure": {"cell": {"a": 6.218, "b": 8.157, "c": 8.203, "alpha": 106.8, "beta": 98.75, "gamma": 105.32}, "sites": [["Ba", "1a", -0.002, 0.0011, 0.0004], ["Si", "1a", 0.0407, 0.825, 0.4482], ["Si", "1a", 0.2354, 0.586, 0.0878], ["Si", "1a", 0.4145, 0.2986, 0.7394], ["Si", "1a", 0.4861, 0.6427, 0.5236], ["Si", "1a", 0.5692, 0.0114, 0.3634], ["Si", "1a", 0.6651, 0.3833, 0.1722], ["Si", "1a", 0.9463, 0.4645, 0.6196], ["P", "1a", 0.1008, 0.3566, 0.8182], ["P", "1a", 0.2087, 0.7265, 0.6459], ["P", "1a", 0.2784, 0.092, 0.4575], ["P", "1a", 0.3527, 0.4327, 0.2535], ["P", "1a", 0.4493, 0.8453, 0.0837], ["P", "1a", 0.5436, 0.1678, 0.9136], ["P", "1a", 0.6659, 0.554, 0.7262], ["P", "1a", 0.7554, 0.9069, 0.5576], ["P", "1a", 0.8352, 0.255, 0.3486], ["P", "1a", 0.9178, 0.6393, 0.1659]], "relaxed_in": "r²SCAN", "starting_structure": "a calculated one from the Open Quantum Materials Database"}, "ground_state": {"method": "r²SCAN", "program": "dft", "energy_above_hull_meV_per_atom": 0, "magnetic_order": "none"}, "notes_on_the_results": {"notes": ["The remaining notes are on the crystal's structure and ground state.", "At its size, the gap in r²SCAN is typically 20 to 40% too narrow, by our tests, and can be under half the real one."]}, "run_times": {"this_property": ["r²SCAN relaxation in a fixed cell for the elastic constants, 13 runs (18 atoms, 60 k-points): from 17 s (5 steps) to 33 s (6 steps) on 16 vCPUs (AMD EPYC), summing to 5.4 min."]}}